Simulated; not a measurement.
{"formula": "ScTiIn2", "space_group": "P4/mmm", "property": "orbital make-up of the electronic states", "method": {"name": "r²SCAN, with Löwdin's projections of the states", "program": "our DFT code", "known_error": "In our tests on 61 crystals, our DFT code and VASP agreed within 0.05 eV on a centre and 1 point on a share nine times in ten, but another choice of orbitals often changes a share by 10 to 60% of itself, and typically moves a centre by 0.1 eV, or by 0.3 for an early metal's d and 0.7 for a metal's p."}, "notes": ["Our DFT code projects the states on free atoms' orbitals, made orthogonal by Löwdin's method, and our own script averages over energy, so counts and shares are approximate.", "A shell's centre is the mean energy of the middle 80% of its filled states, over all its element's atoms, and its marks are the means around their 10% and 90% points. Its count includes its share of the bonds, so a formally empty shell has one too.", "Energies are from the Fermi level, and states are counted down to −17 eV. A shell may have gaps between its marks, so its centre is a mean and needn't be a level. Weight in a distant band can pull a mark far out, and the centre too.", "Densities of states are of both spins, and are converged to about 5%, except beside narrow peaks and in dips. Those at the Fermi level are averaged over about 0.1 eV, so beside a steep edge they take in its tail.", "The rest of the states lies in shells that aren't named, such as most elements' outer s, or in no orbital, as between the atoms. Most metals' empty p shells aren't projected on, so their neighbours' counts and shares take in part of that weight.", "The d shell of Sc is wide enough to take in part of the neighbours' states, so its weight in the filled states and at the Fermi level can be too high.", "These states are calculated without spin–orbit coupling, which would split In 5p.", "The remaining notes are on the crystal's structure and ground state.", "r²SCAN can give a metal moments that are too large, or that the real one lacks, and can choose the wrong order."], "structure": {"cell": {"a": 4.341, "c": 4.423}, "sites": [["Sc", "1a", 0, 0, 0], ["Ti", "1c", 0.5, 0.5, 0], ["In", "2e", 0, 0.5, 0.5]], "relaxed_in": "r²SCAN", "starting_structure": "a calculated one from the Alexandria database"}, "values": {"filled_shells": {"Sc 3d": {"electrons_per_atom": 1.9, "centre_eV": -1.66, "lower_mark_eV": -4.8, "upper_mark_eV": -0.4}, "Ti 3d": {"electrons_per_atom": 2.9, "centre_eV": -1.38, "lower_mark_eV": -3.4, "upper_mark_eV": -0.5}, "In 5s": {"electrons_per_atom": 1.1, "centre_eV": -6.11, "lower_mark_eV": -8.5, "upper_mark_eV": -2.9}, "In 5p": {"electrons_per_atom": 2.5, "centre_eV": -2.85, "lower_mark_eV": -6.7, "upper_mark_eV": -0.9}}, "states_at_the_fermi_level_per_eV_per_atom": 0.25, "mean_states_per_eV_per_atom_in_ranges_from_the_fermi_level": {"−1.5 to 0 eV": 0.69, "−0.3 to 0 eV": 0.28, "0 to 0.3 eV": 0.3, "0 to 1.5 eV": 0.8}, "shares_at_the_fermi_level_percent": {"Sc 3d": 39, "Ti 3d": 31, "In 5p": 23, "In 5s": 2, "the rest": 5}, "states_at_the_fermi_level_per_eV_per_atom_of_its_element": {"Sc 3d": 0.39, "Ti 3d": 0.31, "In 5s": 0.011, "In 5p": 0.11}}, "ground_state": {"method": "r²SCAN", "program": "our DFT code", "energy_above_hull_meV_per_atom": 0, "magnetic_order": "antiferromagnetic"}, "notes_on_the_results": {"notes": ["Within 1.5 eV of the Fermi level the density of states, per eV and atom and averaged over about 0.1 eV, is highest (1.41) at +1.20 eV. Within 1.5 eV of the Fermi level it is lowest (0.25) at the Fermi level."]}, "run_times": {"this_property": ["Our DFT code, r²SCAN single point with density of states (8 atoms, 256 k-points, 1,800-point k-mesh for the density of states, spin-polarised): 18 s on 16 vCPUs (AMD EPYC)."]}}